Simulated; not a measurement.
{"formula": "K3SeF", "space_group": "Pm-3m", "property": "Bader charges", "method": {"name": "r²SCAN+rVV10, with Bader's analysis of the density", "program": "our DFT code", "known_error": "In our tests on over 100 crystals, our DFT code's and VASP's mean charges of an element differed by 0.01 e in the median, and by about 0.3 e at most, in perchlorates, where our DFT code's match a calculation with all the electrons."}, "notes": ["A Bader charge is not an oxidation state: in a salt it's usually smaller, and in an alloy it also counts how the atoms share the space.", "Our own script averages the atoms' charges, and gives any maximum of the density on a bond between two like atoms of a non-metal or metalloid to those atoms.", "The remaining notes are on the crystal's structure and ground state.", "The gap in r²SCAN+rVV10 is typically 20 to 30% too narrow, by our tests."], "structure": {"cell": {"a": 5.055}, "sites": [["K", "3c", 0, 0.5, 0.5], ["Se", "1a", 0, 0, 0], ["F", "1b", 0.5, 0.5, 0.5]], "relaxed_in": "r²SCAN+rVV10", "starting_structure": "a calculated one from the Alexandria database"}, "values": {"mean_charges_e": {"K": 0.81, "Se": -1.55, "F": -0.87}, "mean_basin_volumes_Å3": {"K": 20.8, "Se": 51.8, "F": 15.0}}, "ground_state": {"method": "r²SCAN+rVV10", "program": "our DFT code", "energy_above_hull_meV_per_atom": 0, "magnetic_order": "none"}, "run_times": {"this_property": ["Our DFT code, r²SCAN+rVV10 single point with Bader charges (5 atoms, 500 k-points): 10 s on 4 vCPUs (Intel Xeon)."]}}